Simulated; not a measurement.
{"formula": "Li3TeS3Br", "space_group": "R3m", "property": "electric field gradients and quadrupole couplings", "method": {"name": "r²SCAN", "program": "dft", "known_error": "In our tests on 74 crystals, 83 quadrupole couplings of various elements lay typically 10% from the measured ones, and within 25% four times in five, though small ones can be far off."}, "notes": ["The gradients are for atoms at rest. Vzz is the tensor's principal value of largest size. A coupling is the size of eQVzz/h, for the isotope's tabulated quadrupole moment Q (Stone, IAEA, INDC(NDS)-0833, 2021).", "Spin–orbit coupling is left out, which can move the gradients at and beside Te. In our tests it moved some heavy elements' by next to nothing, and Bi's in Bi₂Se₃ by over half.", "The remaining notes are on the crystal's structure and ground state.", "The gap in r²SCAN is typically 20 to 30% too narrow, by our tests."], "structure": {"cell": {"a": 7.748, "c": 11.001}, "sites": [["Li", "9b", 0.1525, 0.8475, 0], ["Te", "3a", 0, 0, 0.6737], ["S", "9b", 0.1575, 0.8425, 0.772], ["Br", "3a", 0, 0, 0.3374]], "relaxed_in": "r²SCAN", "starting_structure": "a calculated one, made by putting other elements into a structure from the Materials Project or the Crystallography Open Database and relaxing it with the learned potential PET-OMat"}, "values": {"sites": {"Li": {"Vzz_1e21_V_per_m2": 0.046, "asymmetry": 0.57, "isotope": "7Li", "quadrupole_coupling_size_MHz": 0.045, "highest_NQR_line_MHz": 0.024}, "Te": {"Vzz_1e21_V_per_m2": -38.0, "asymmetry": 0.0}, "S": {"Vzz_1e21_V_per_m2": 21.7, "asymmetry": 0.08, "isotope": "33S", "quadrupole_coupling_size_MHz": 36.4, "highest_NQR_line_MHz": 18.2}, "Br": {"Vzz_1e21_V_per_m2": -4.45, "asymmetry": 0.0, "Vzz_axis": "along c", "isotope": "79Br", "quadrupole_coupling_size_MHz": 33.2, "highest_NQR_line_MHz": 16.6}}}, "ground_state": {"method": "r²SCAN", "program": "dft", "energy_above_hull_meV_per_atom": 31, "magnetic_order": "none"}, "notes_on_the_results": {"notes": ["By Löwdin's projections, Br's p orbital along the axis of Vzz holds 1.92 electrons, and the two across it 1.91 each on average. These counts move charge from anions to cations, so they compare only between sites with like neighbours, and to about 0.03 electron. In our tests an imbalance of under 0.2 electron followed the gradient poorly."]}, "run_times": {"this_property": ["r²SCAN single point with electric field gradients (8 atoms, 200 k-points): 16 s on 4 vCPUs (Intel Xeon).", "r²SCAN single point (8 atoms, 200 k-points): 7 s on 4 vCPUs (AMD EPYC).", "Together these used 92 vCPU-seconds."]}}